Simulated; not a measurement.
{"molecule": "AsH2(NMe2)", "what": "The cross section and rate for the ionisation of (dimethylamino)arsine by electrons, with its polarisability, in the gas", "formula": "C2H8AsN", "ligands": {"NMe2": "dimethylamido"}, "about": "Each species is calculated as one molecule in vacuum, in its lowest form found. Molecules are chosen to fill series, and some have never been made.", "series": ["The ions of MH2(NMe2), in the gas", "The ions of AsH2X, in the gas", "The ions of AsHₙ(NMe2), in the gas", "The ions of AsH₃₋ₙ(NMe2)ₙ, in the gas"], "method": {"structure": "The lowest form found of the neutral, a singlet, from starts that the learned potential OrbMol-v2 proposed. It was relaxed in ωB97X-D3(BJ), in PySCF.", "cross_section": "The binary-encounter-Bethe (BEB) model of Kim and Rudd (Phys. Rev. A 50, 3954), a formula with no fitted constant, on the binding and kinetic energies of Hartree–Fock orbitals from PySCF 2.15.1. Those are in def2-TZVP. The level with the largest share (94%) of the orbital that ωB97X-D3(BJ)'s ion lacks is moved to ωB97M-V's vertical ionisation energy, as is any that lies above that, and the others keep Hartree–Fock's energies, which are often too deep. The rates depend strongly on those levels, so they're rougher than the peak. It's the total over all the ions that a collision gives, but leaves out excitation followed by autoionisation. Orbitals of like energies are listed together. Atoms beyond Ne have that basis uncontracted, and SBKJC core potentials, after Huo and Kim (Chem. Phys. Lett. 319, 576). Ionisation from those cores is left out.", "on_G₀W₀'s_levels": "The same sum, on ωB97X-D3(BJ)'s orbitals in that basis, with their binding energies from PySCF's G₀W₀ (density-fitted, by analytic continuation), and with no level moved. Each estimates a band of the photoelectron spectrum, without spin–orbit coupling, though beyond about 20 eV a real band often breaks up into satellites. Levels that DFT puts deeper than 40 eV only keep DFT's energies, and are marked so. A level's make-up is Löwdin's, in the free atoms' orbitals.", "dipole_and_polarisability": "ωB97M-V without its VV10 term, in PySCF, with all electrons in x2c-TZVPPall and diffuse functions. The polarisability is the electronic part alone, from the dipole in small static fields."}, "checks_against_measurements": ["On 13 measured peak cross sections of main-group molecules (etchants, CO2 and halides of Si, Ga, Ge and Sn), BEB on Hartree–Fock's levels is off by a mean of 1.54 Å² (20.6%), and it misses the limits that were set beforehand (20% in values, 50% in their differences, and 85% of those with the right sign). Its mean signed error is -9.8%, and its largest is 3.71 Å². Its differences between related molecules are 38% off, and 10 of the 11 that are clearly not zero have the right sign. On those 13, BEB on G₀W₀'s levels is off by 22.7%, and misses the limits too. On 7 more (alcohols, oxides of nitrogen and C2H2), which are too few to judge, the two are off by 12.5% and 20.6%, or 16.1% and 19.5% with a rough value for SiMe4.", "The rates, and the cross sections away from the peak, aren't checked.", "On 240 measured photoelectron bands up to 20 eV, of 50 small closed-shell molecules with no metal (matched in order), G₀W₀ is off by a mean of 0.24 eV (1.6%) and at most 1.0 eV, which passes the limit of 3% that was set beforehand. On 58 measured first bands of closed shells, many with heavy atoms, G₀W₀ is off by a mean of 0.15 eV (1.3%) and at most 0.5 eV, which passes the limit of 3% that was set beforehand. Radicals' aren't checked.", "On 16 measured polarisabilities (of hydrides, halides, three metallocenes and OsO4), ωB97M-V is off by a mean of 0.31 Å³ (3.6%), which passes the limit of 6% that was set beforehand, as do its trends. It had no case like this one, so this counts as unchecked."], "vertical_ionisation_energy_eV": {"ωB97M-V": 8.55, "PBE0-D3(BJ)": 8.42, "r²SCAN-D4": 8.33, "B2GP-PLYP-D3(BJ)": 8.56, "CCSD(T)": 8.64}, "Hartree–Fock_orbitals_[binding_eV,kinetic_eV,electrons]": [[9.8, 39.1, 2, "moved to the ionisation energy"], [10.0, 18.9, 2], [12.9, 25.6, 2], [13.5, 23.5, 2], [14.0, 33.7, 2], [14.8, 27.4, 2], [16.4, 32.4, 2], [17.0, 26.2, 4], [21.1, 26.6, 2], [23.9, 26.7, 2], [26.0, 36.9, 2], [32.7, 45.1, 2], [306.1, 435.9, 4], [423.2, 601.9, 2]], "BEB_cross_section_Å²": {"10 eV": 0.248, "12 eV": 0.943, "15 eV": 2.19, "20 eV": 4.9, "30 eV": 8.82, "50 eV": 11.9, "70 eV": 12.4, "100 eV": 11.9, "200 eV": 9.26, "500 eV": 5.33, "1000 eV": 3.21}, "its_peak": {"eV": 70, "Å²": 12.4}, "BEB_rate_coefficient_for_Maxwellian_electrons_m³_per_s": {"kT = 2 eV": {"value": 4.7e-16, "with_the_methods'_highest_and_lowest_ionisation_energies": [4.5e-16, 5.1e-16]}, "kT = 3 eV": {"value": 3.2e-15, "with_the_methods'_highest_and_lowest_ionisation_energies": [3.2e-15, 3.4e-15]}, "kT = 5 eV": {"value": 1.9e-14, "with_the_methods'_highest_and_lowest_ionisation_energies": [1.8e-14, 1.9e-14]}, "kT = 10 eV": {"value": 9.1e-14, "with_the_methods'_highest_and_lowest_ionisation_energies": [9e-14, 9.2e-14]}}, "on_G₀W₀'s_levels": {"G₀W₀_levels_[binding_eV,kinetic_eV,electrons,make-up]": [[8.8, 41.8, 2, "67% N 2p, 24% H 1s"], [9.9, 18.6, 2, "65% As 4p"], [12.4, 27.3, 2, "37% H 1s, 25% As 4p"], [12.9, 22.6, 2, "41% H 1s, 31% As 4p"], [13.2, 33.6, 2, "51% C 2p, 33% H 1s"], [14.1, 28.0, 2, "59% C 2p, 37% H 1s"], [15.4, 33.3, 2, "46% C 2p, 26% N 2p"], [15.8, 26.4, 4, "44% C 2p, 26% H 1s"], [19.2, 31.5, 2, "34% H 1s"], [21.3, 23.3, 2, "34% As 4s, 24% H 1s"], [23.0, 38.0, 2, "48% C 2s, 31% H 1s"], [27.9, 45.4, 2, "44% N 2s, 23% C 2s"], [280.0, 435.5, 4, "99% C 1s", "DFT's"], [392.1, 601.4, 2, "100% N 1s", "DFT's"]], "BEB_cross_section_Å²": {"10 eV": 0.197, "12 eV": 0.874, "15 eV": 2.35, "20 eV": 5.4, "30 eV": 9.7, "50 eV": 12.9, "70 eV": 13.4, "100 eV": 12.8, "200 eV": 9.88, "500 eV": 5.67, "1000 eV": 3.41}, "its_peak": {"eV": 68, "Å²": 13.4}, "BEB_rate_coefficient_for_Maxwellian_electrons_m³_per_s": {"kT = 2 eV": 4.6e-16, "kT = 3 eV": 3.3e-15, "kT = 5 eV": 2e-14, "kT = 10 eV": 9.9e-14}, "agreement": "Its first level, at 8.84 eV, is 3% above ωB97M-V's vertical ionisation energy. Its peak is 8% above that on Hartree–Fock's levels, and its rate at kT = 3 eV is 3% above theirs."}, "in_ωB97M-V": {"dipole_moment_D": 0.77, "mean_polarisability_Å³": 10.2}, "atoms_in_ωB97X-D3(BJ)_Å": "As 0.000 0.000 0.000; H 1.142 0.889 0.461; H -0.923 0.522 1.112; C -1.643 0.557 -2.145; N -0.538 1.107 -1.375; C -0.750 2.502 -1.035; H -2.608 0.612 -1.614; H -1.747 1.112 -3.083; H -1.445 -0.489 -2.390; H -0.926 3.080 -1.949; H -1.615 2.648 -0.366; H 0.135 2.905 -0.541", "run_times": ["ωB97X-D3(BJ) relaxations of a neutral species, with its vibrations, and its single points in four functionals and with spin–orbit coupling, and its ions at that structure, its Hartree–Fock orbitals and its dipole in small fields, in PySCF (12 atoms): 586 s on 4 vCPUs (AMD EPYC).", "ωB97X-D3(BJ) single points of a neutral and its cation, with the neutral's Hartree–Fock orbitals and G0W0 levels, in PySCF (12 atoms): 65 s on 4 vCPUs (AMD EPYC)."]}